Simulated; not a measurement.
{"formula": "LaAl(PO4)2", "space_group": "P-3", "property": "large polarons", "method": {"name": "r²SCAN, by Fröhlich's model and Feynman's solution of it, from the band masses, the Born charges and the vibrations at Γ", "program": "dft", "known_error": "In our tests on six simple semiconductors and halides, the electrons' coupling lay within 20% of the value that follows from measurements in five (listed by Devreese, arXiv:cond-mat/0004497) and was half of it in CuCl (whose measured phonon we took from memory), and holes, edges of d or f bands and compounds of Pb, Bi or Po weren't tested."}, "notes": ["Masses are in electron masses, at the polar phonons' energy from each band edge, and α is the Fröhlich coupling. The model leaves out short-range forces, which can trap a carrier whatever its α.", "Here k is in the reciprocal vectors of the cell that is given.", "The remaining notes are on the crystal's structure and ground state.", "The gap in r²SCAN is typically 20 to 30% too narrow, by our tests."], "values": {"electron_frohlich_coupling": null, "electron_polaron_binding_meV": null, "electron_polaron_mass_m_e": null, "hole_frohlich_coupling": 7.23, "hole_polaron_binding_meV": null, "hole_polaron_mass_m_e": null, "mean_longitudinal_polar_phonon_meV": 50}, "structure": {"cell": {"a": 4.871, "c": 6.766}, "sites": [["La", "1a", 0, 0, 0], ["Al", "1b", 0, 0, 0.5], ["P", "2d", "1/3", "2/3", 0.2596], ["O", "2d", "1/3", "2/3", 0.0325], ["O", "6g", 0.0856, 0.3329, 0.3266]], "relaxed_in": "r²SCAN", "starting_structure": "a calculated one from the Alexandria database"}, "ground_state": {"method": "r²SCAN", "program": "dft", "energy_above_hull_meV_per_atom": 24, "magnetic_order": "none"}, "notes_on_the_results": {"notes": ["ε∞ is 3.07 and ε₀ is 16.1, and 1/ε∞ − 1/ε₀, as a mean over directions, is 0.261. The longitudinal polar modes that screen most lie between 15 and 147 meV. One mean stands for them only roughly.", "Electrons, at a point near k = (0.67, −0.33, 0.4): their bands are flat in some direction, so they have no mass, and the model doesn't apply.", "Holes, at A: the conductivity mass is 2.4, and α uses ⟨√m⟩² = 2.4, over 2 bands. Summed over the polar modes, α is 7.23, and with a mean phonon of 50 meV the length √(ħ/2mω) is 5.7 Å. The polaron is bound by 420 meV, and its mass is 54. The bands' mixing, which is left out, would make the polaron heavier. By direction and band, the masses run from about 1.1 to 5.9 or more, so one mass stands for them only roughly. The polaron's binding and mass count as no value, since so strongly coupled a carrier may well trap itself and hop, which a large polaron's model doesn't describe. Another valley at a point near k = (0.02, 0.46, 0.06), 0.06 eV further from the gap, is left out."]}, "run_times": {"this_property": ["r²SCAN DFPT Γ-point phonons, permittivity and Born charges with their ground state (12 atoms, 81 k-points, further k-points of its own for the field's response): 19 s on 16 vCPUs (Intel Xeon).", "r²SCAN single point with band energies (12 atoms, 81 k-points, bands at 134 k-points): 7 s on 16 vCPUs (Intel Xeon).", "r²SCAN single point with band energies, 5 runs (12 atoms, 81 k-points): from 8 s (bands at 1 k-point) to 15 s (bands at 77 k-points) on 4 vCPUs (Intel Xeon), summing to 52 s.", "Together these used 10 vCPU-minutes."]}}